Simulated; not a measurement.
{"material": "Ni(111) on ZrSi(210) (FeB structure)", "family": "metal films on ceramics with which they would react", "design": {"metal": "Ni(111)", "substrate": "ZrSi(210)"}, "interface": "Ni(111) on ZrSi(210) (FeB structure)", "metal_structure": "fcc", "model": "A clean film on a clean face, at 0 K. It is strained to a common cell with at least six of its atoms to a layer, and never to a smaller one or a multiple of that, even where the two lattices match, so it usually meets the face at many different sites. The work of adhesion is the work to part them, or twice the metal's surface energy if that is less. The contact angle follows from it by the Young–Dupré equation.", "method": "r²SCAN+rVV10 with PAW at 450 eV, in the DFT code. The learned potential PET-MAD searched for the face's reconstruction and the film's placing, and DFT relaxed the lowest that it found, with the ceramic's lower half held and the film's outer layers rigid. There is no dipole correction. Each material's crystal and surface energy, and an insulator's band edges, were calculated once beforehand, and aren't among this design's timed runs.", "check_against_measurements": {"summary": "This method failed its check. On 45 pairs that would react, changes in the work of adhesion were 1.3 J/m² from those of liquid drops, mostly read at second hand, where 0.45 was allowed and predicting none gives 0.94. Under half of the large changes had the right sign. The drops' works were divided by 0.78, for temperature. A real drop lies on the products of its reaction, while this film lies on the unreacted crystal. The angle was not scored, and the height and any barrier are unchecked.", "properties": {}}, "warnings": ["The pair was screened for reactions by a potential with no spin, which can miss this metal's."], "work_of_adhesion_J_per_m2": 3.84, "work_to_part_J_per_m2": 3.84, "work_to_part_before_sides_relax_J_per_m2": 4.15, "work_to_part_by_PET_MAD_J_per_m2": 3.79, "given_back_as_sides_relax_J_per_m2": {"film": 0.25, "ceramic": 0.07}, "contact_angle_degrees": 56, "metal_surface_energy_J_per_m2": 2.47, "ceramic_surface_energy_mean_of_both_faces_J_per_m2": 1.79, "first_layer_above_highest_ceramic_atom_angstrom": 1.68, "first_layer_to_nearest_ceramic_atom": {"Ni–Si": {"least_angstrom": 2.17, "mean_angstrom": 2.52, "film_atoms": 21, "film_atoms_near_the_least": 15, "near_means_within_angstrom": 0.35}, "Ni–Zr": {"least_angstrom": 2.4, "mean_angstrom": 2.72, "film_atoms": 21, "film_atoms_near_the_least": 13, "near_means_within_angstrom": 0.35}}, "in_the_top_angstrom_of_a_cell_of_the_bare_face": "4 Si and 4 Zr", "area_angstrom2": 109.4, "film_principal_strains": [0.0595, -0.0552], "angle_as_laid_between_film_shortest_in_plane_bond_and_face_shortest_repeat_degrees": 12.2, "k_mesh": [3, 3, 1], "crystals": ["ZrSi is indexed in Pnma, with a = 6.993 Å, b = 3.785 Å, c = 5.306 Å, as DFT relaxed it. It started from the Materials Project's entry mp-893, which PET-MAD relaxed first."], "structure_relaxed_by_PET_MAD": {"cell_angstrom": [[0.0, -10.612, 0.0], [10.306, -5.306, 0.0], [0.0, 0.0, 27.423]], "elements": ["Si", "Si", "Si", "Si", "Zr", "Zr", "Zr", "Zr", "Zr", "Zr", "Zr", "Zr", "Si", "Si", "Si", "Si", "Si", "Si", "Si", "Si", "Zr", "Zr", "Zr", "Zr", "Zr", "Zr", "Zr", "Zr", "Si", "Si", "Si", "Si", "Si", "Si", "Si", "Si", "Zr", "Zr", "Zr", "Zr", "Zr", "Zr", "Zr", "Zr", "Si", "Si", "Si", "Si", "Si", "Si", "Si", "Si", "Zr", "Zr", "Zr", "Zr", "Zr", "Zr", "Zr", "Zr", "Si", "Si", "Si", "Si", "Ni", "Ni", "Ni", "Ni", "Ni", "Ni", "Ni", "Ni", "Ni", "Ni", "Ni", "Ni", "Ni", "Ni", "Ni", "Ni", "Ni", "Ni", "Ni", "Ni", "Ni", "Ni", "Ni", "Ni", "Ni", "Ni", "Ni", "Ni", "Ni", "Ni", "Ni", "Ni", "Ni", "Ni", "Ni", "Ni", "Ni", "Ni", "Ni", "Ni", "Ni", "Ni", "Ni", "Ni", "Ni", "Ni", "Ni", "Ni", "Ni", "Ni", "Ni", "Ni", "Ni", "Ni", "Ni", "Ni", "Ni", "Ni", "Ni", "Ni", "Ni", "Ni", "Ni", "Ni", "Ni", "Ni", "Ni", "Ni", "Ni", "Ni", "Ni", "Ni", "Ni", "Ni", "Ni", "Ni", "Ni", "Ni", "Ni", "Ni", "Ni", "Ni", "Ni", "Ni"], "positions_angstrom": [[7.034, -8.714, 5.5], [7.034, -14.02, 5.5], [1.881, -9.858, 5.5], [1.881, -4.552, 5.5], [9.714, -8.608, 5.85], [9.714, -13.914, 5.85], [4.56, -9.964, 5.85], [4.56, -4.658, 5.85], [7.643, -5.972, 6.326], [7.643, -11.279, 6.326], [2.49, -7.293, 6.326], [2.49, -1.987, 6.326], [5.223, -7.263, 6.205], [5.223, -12.57, 6.205], [0.07, -6.003, 6.206], [0.07, -0.697, 6.206], [4.247, -8.65, 8.141], [4.247, -3.343, 8.141], [9.401, -9.922, 8.142], [9.401, -15.229, 8.142], [6.971, -8.613, 8.307], [6.971, -13.92, 8.307], [1.818, -9.958, 8.307], [1.818, -4.652, 8.307], [4.885, -5.969, 8.825], [4.885, -11.275, 8.825], [10.038, -7.297, 8.825], [10.038, -12.603, 8.825], [2.459, -7.232, 8.988], [2.459, -1.926, 8.988], [7.612, -6.033, 8.988], [7.612, -11.34, 8.988], [1.539, -8.696, 10.705], [1.53, -3.386, 10.702], [6.681, -9.872, 10.702], [6.685, -4.565, 10.692], [4.253, -8.61, 10.893], [4.253, -3.299, 10.887], [9.402, -9.945, 10.892], [9.407, -15.28, 10.877], [2.19, -5.965, 11.482], [2.198, -11.266, 11.416], [7.338, -7.297, 11.466], [7.361, -12.596, 11.442], [10.067, -7.286, 11.556], [10.086, -12.594, 11.52], [4.919, -5.969, 11.535], [4.921, -11.277, 11.566], [4.039, -9.883, 13.612], [3.941, -4.597, 13.436], [9.09, -8.65, 13.583], [9.165, -13.955, 13.364], [1.561, -8.645, 13.455], [1.536, -3.286, 13.431], [6.728, -9.974, 13.437], [6.718, -4.602, 13.421], [9.754, -5.95, 13.871], [9.776, -11.257, 13.798], [4.538, -7.268, 13.843], [4.68, -12.637, 13.866], [7.178, -7.181, 14.218], [7.413, -12.545, 14.209], [2.074, -5.978, 14.294], [2.212, -11.293, 14.118], [3.201, -17.028, 16.103], [2.599, -14.75, 15.781], [1.983, -12.502, 15.929], [1.424, -10.113, 15.865], [1.046, -18.353, 15.864], [0.591, -16.085, 16.044], [5.609, -17.615, 16.096], [4.984, -15.414, 15.548], [4.471, -13.196, 16.208], [3.916, -10.924, 15.807], [3.38, -19.294, 15.763], [7.997, -18.517, 16.078], [7.534, -16.18, 15.847], [6.866, -13.912, 15.896], [6.32, -11.565, 15.901], [5.816, -19.895, 15.794], [-0.037, -13.885, 15.646], [-0.408, -11.622, 16.24], [9.394, -14.611, 15.718], [8.885, -22.985, 15.997], [8.29, -20.752, 15.743], [2.408, -18.329, 17.928], [1.968, -16.036, 17.98], [1.373, -13.807, 17.836], [1.028, -11.47, 18.004], [0.415, -9.198, 17.855], [-0.02, -17.516, 17.958], [4.828, -19.048, 17.898], [4.444, -16.768, 18.018], [3.862, -14.553, 17.946], [3.36, -12.238, 17.978], [2.904, -9.961, 17.888], [7.247, -19.833, 17.902], [6.908, -17.526, 18.02], [6.307, -15.274, 17.821], [5.91, -12.977, 17.995], [5.303, -21.325, 17.89], [-0.612, -15.254, 17.88], [9.32, -18.302, 18.019], [8.766, -15.981, 17.977], [8.301, -13.746, 17.909], [7.801, -22.071, 17.921], [1.844, -19.634, 19.922], [1.353, -17.36, 19.922], [0.863, -15.086, 19.922], [0.372, -12.811, 19.922], [-0.119, -10.537, 19.922], [-0.61, -8.263, 19.922], [4.298, -20.392, 19.922], [3.807, -18.118, 19.922], [3.316, -15.844, 19.922], [2.826, -13.57, 19.922], [2.335, -11.295, 19.922], [6.752, -21.15, 19.922], [6.261, -18.876, 19.922], [5.77, -16.602, 19.922], [5.28, -14.328, 19.922], [4.789, -12.053, 19.922], [9.206, -21.908, 19.922], [8.715, -19.634, 19.922], [8.224, -17.36, 19.922], [7.734, -15.086, 19.922], [7.243, -12.811, 19.922], [2.826, -17.107, 21.923], [2.335, -14.833, 21.923], [1.844, -12.559, 21.923], [1.353, -10.285, 21.923], [0.863, -18.623, 21.923], [0.372, -16.349, 21.923], [5.28, -17.865, 21.923], [4.789, -15.591, 21.923], [4.298, -13.317, 21.923], [3.807, -11.043, 21.923], [3.316, -19.381, 21.923], [7.734, -18.623, 21.923], [7.243, -16.349, 21.923], [6.752, -14.075, 21.923], [6.261, -11.801, 21.923], [5.77, -20.139, 21.923], [-0.119, -14.075, 21.923], [-0.61, -11.801, 21.923], [9.206, -14.833, 21.923], [8.715, -23.171, 21.923], [8.224, -20.897, 21.923]]}, "structure_relaxed_by_DFT": {"cell_angstrom": [[0.0, -10.612, 0.0], [10.306, -5.306, 0.0], [0.0, 0.0, 27.423]], "elements": ["Si", "Si", "Si", "Si", "Zr", "Zr", "Zr", "Zr", "Zr", "Zr", "Zr", "Zr", "Si", "Si", "Si", "Si", "Si", "Si", "Si", "Si", "Zr", "Zr", "Zr", "Zr", "Zr", "Zr", "Zr", "Zr", "Si", "Si", "Si", "Si", "Si", "Si", "Si", "Si", "Zr", "Zr", "Zr", "Zr", "Zr", "Zr", "Zr", "Zr", "Si", "Si", "Si", "Si", "Si", "Si", "Si", "Si", "Zr", "Zr", "Zr", "Zr", "Zr", "Zr", "Zr", "Zr", "Si", "Si", "Si", "Si", "Ni", "Ni", "Ni", "Ni", "Ni", "Ni", "Ni", "Ni", "Ni", "Ni", "Ni", "Ni", "Ni", "Ni", "Ni", "Ni", "Ni", "Ni", "Ni", "Ni", "Ni", "Ni", "Ni", "Ni", "Ni", "Ni", "Ni", "Ni", "Ni", "Ni", "Ni", "Ni", "Ni", "Ni", "Ni", "Ni", "Ni", "Ni", "Ni", "Ni", "Ni", "Ni", "Ni", "Ni", "Ni", "Ni", "Ni", "Ni", "Ni", "Ni", "Ni", "Ni", "Ni", "Ni", "Ni", "Ni", "Ni", "Ni", "Ni", "Ni", "Ni", "Ni", "Ni", "Ni", "Ni", "Ni", "Ni", "Ni", "Ni", "Ni", "Ni", "Ni", "Ni", "Ni", "Ni", "Ni", "Ni", "Ni", "Ni", "Ni", "Ni", "Ni", "Ni", "Ni"], "positions_angstrom": [[7.034, -8.714, 5.5], [7.034, -14.02, 5.5], [1.881, -9.858, 5.5], [1.881, -4.552, 5.5], [9.714, -8.608, 5.85], [9.714, -13.914, 5.85], [4.56, -9.964, 5.85], [4.56, -4.658, 5.85], [7.643, -5.972, 6.326], [7.643, -11.279, 6.326], [2.49, -7.293, 6.326], [2.49, -1.987, 6.326], [5.223, -7.263, 6.205], [5.223, -12.57, 6.205], [0.07, -6.003, 6.206], [0.07, -0.697, 6.206], [4.247, -8.65, 8.141], [4.247, -3.343, 8.141], [9.401, -9.922, 8.142], [9.401, -15.229, 8.142], [6.971, -8.613, 8.307], [6.971, -13.92, 8.307], [1.818, -9.958, 8.307], [1.818, -4.652, 8.307], [4.885, -5.969, 8.825], [4.885, -11.275, 8.825], [10.038, -7.297, 8.825], [10.038, -12.603, 8.825], [2.459, -7.232, 8.988], [2.459, -1.926, 8.988], [7.612, -6.033, 8.988], [7.612, -11.34, 8.988], [1.505, -8.699, 10.708], [1.49, -3.391, 10.702], [6.651, -9.872, 10.716], [6.649, -4.57, 10.698], [4.214, -8.626, 10.9], [4.21, -3.319, 10.904], [9.362, -9.937, 10.907], [9.37, -15.266, 10.887], [2.138, -5.966, 11.451], [2.144, -11.274, 11.411], [7.284, -7.295, 11.44], [7.303, -12.605, 11.424], [10.012, -7.282, 11.546], [10.033, -12.585, 11.516], [4.859, -5.982, 11.528], [4.878, -11.299, 11.546], [3.952, -9.898, 13.511], [3.872, -4.602, 13.471], [9.013, -8.652, 13.62], [9.091, -13.968, 13.385], [1.491, -8.659, 13.448], [1.46, -3.308, 13.422], [6.641, -9.971, 13.457], [6.631, -4.606, 13.417], [9.692, -5.964, 13.835], [9.71, -11.253, 13.785], [4.478, -7.285, 13.808], [4.611, -12.631, 13.839], [7.113, -7.157, 14.141], [7.336, -12.537, 14.157], [2.016, -6.027, 14.219], [2.145, -11.316, 14.1], [3.128, -17.026, 16.075], [2.585, -14.753, 15.734], [1.98, -12.503, 15.935], [1.416, -10.136, 15.896], [1.005, -18.401, 15.866], [0.595, -16.136, 16.031], [5.574, -17.666, 16.058], [4.948, -15.45, 15.626], [4.444, -13.209, 16.165], [3.912, -10.915, 15.798], [3.362, -19.289, 15.788], [7.972, -18.524, 15.988], [7.48, -16.195, 15.87], [6.852, -13.926, 15.895], [6.316, -11.607, 15.926], [5.786, -19.949, 15.846], [-0.04, -13.932, 15.678], [-0.412, -11.668, 16.196], [9.36, -14.658, 15.71], [8.856, -23.021, 15.982], [8.283, -20.781, 15.784], [2.388, -18.329, 17.932], [1.965, -16.034, 17.989], [1.368, -13.808, 17.848], [1.002, -11.484, 18.004], [0.401, -9.198, 17.87], [-0.043, -17.523, 17.955], [4.815, -19.044, 17.92], [4.431, -16.768, 17.984], [3.852, -14.544, 17.949], [3.361, -12.24, 17.973], [2.886, -9.972, 17.911], [7.257, -19.832, 17.899], [6.891, -17.542, 18.0], [6.31, -15.275, 17.864], [5.875, -12.986, 17.988], [5.3, -21.322, 17.898], [-0.598, -15.265, 17.892], [9.28, -18.315, 18.0], [8.776, -16.005, 17.964], [8.28, -13.764, 17.925], [7.795, -22.088, 17.931], [1.844, -19.62, 19.928], [1.353, -17.346, 19.928], [0.862, -15.072, 19.928], [0.372, -12.798, 19.928], [-0.119, -10.524, 19.928], [-0.61, -8.25, 19.928], [4.298, -20.378, 19.928], [3.807, -18.104, 19.928], [3.316, -15.83, 19.928], [2.825, -13.556, 19.928], [2.335, -11.282, 19.928], [6.752, -21.136, 19.928], [6.261, -18.862, 19.928], [5.77, -16.588, 19.928], [5.279, -14.314, 19.928], [4.788, -12.04, 19.928], [9.206, -21.894, 19.928], [8.715, -19.62, 19.928], [8.224, -17.346, 19.928], [7.733, -15.072, 19.928], [7.242, -12.798, 19.928], [2.826, -17.094, 21.93], [2.335, -14.82, 21.93], [1.844, -12.546, 21.93], [1.353, -10.271, 21.93], [0.862, -18.61, 21.93], [0.372, -16.336, 21.93], [5.279, -17.852, 21.93], [4.789, -15.578, 21.93], [4.298, -13.304, 21.93], [3.807, -11.029, 21.93], [3.316, -19.368, 21.93], [7.733, -18.61, 21.93], [7.242, -16.336, 21.93], [6.752, -14.062, 21.93], [6.261, -11.788, 21.93], [5.77, -20.126, 21.93], [-0.119, -14.062, 21.93], [-0.61, -11.788, 21.93], [9.206, -14.82, 21.93], [8.715, -23.158, 21.93], [8.224, -20.884, 21.93]]}, "notes_on_the_results": {"warnings": ["The ceramic itself would cleave for less than the work of adhesion, at 3.58 J/m².", "By PET-MAD's energies of known phases, these two would react, by 0.39 eV an atom. This is their contact before any new phase has grown."]}, "run_times": ["search of a film's placings with PET-MAD (148 atoms): 110 s on 16 vCPUs (AMD EPYC).", "r²SCAN+rVV10 relaxation of a slab (148 atoms): 877 s on 60 vCPUs (Intel Xeon).", "r²SCAN+rVV10 relaxation of a slab, 4 runs (64 to 84 atoms): 102 to 2,103 s each on 16 vCPUs (Intel Xeon)."]}